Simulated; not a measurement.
{"formula": "SnTeSe", "space_group": "Pmn2_1", "property": "electric field gradients and quadrupole couplings", "method": {"name": "r²SCAN+rVV10", "program": "dft", "known_error": "In our tests on 74 crystals, 83 quadrupole couplings of various elements lay typically 10% from the measured ones, and within 25% four times in five, though small ones can be far off."}, "notes": ["The gradients are for atoms at rest. Vzz is the tensor's principal value of largest size. A site's number counts its element's sites in the structure's order.", "Spin–orbit coupling is left out, which can move the gradients at and beside Sn and Te. In our tests it moved some heavy elements' by next to nothing, and Bi's in Bi₂Se₃ by over half."], "caution": "The crystal's structure or ground state is in some doubt; see the notes after the results.", "structure": {"cell": {"a": 3.98, "b": 6.875, "c": 12.915}, "sites": [["Sn", "2a", 0, 0.0949, 0], ["Sn", "2a", 0, 0.4053, 0.4925], ["Te", "2a", 0, 0.4352, 0.134], ["Te", "2a", 0, 0.7685, 0.8554], ["Se", "2a", 0, 0.0794, 0.6157], ["Se", "2a", 0, 0.7416, 0.3788]], "relaxed_in": "r²SCAN+rVV10", "starting_structure": "a calculated one from the Open Quantum Materials Database"}, "values": {"sites": {"Sn1": {"Vzz_1e21_V_per_m2": -3.98, "asymmetry": 0.25}, "Sn2": {"Vzz_1e21_V_per_m2": 2.26, "asymmetry": 0.05}, "Te1": {"Vzz_1e21_V_per_m2": 6.04, "asymmetry": 0.33}, "Te2": {"Vzz_1e21_V_per_m2": -4.9, "asymmetry": 0.43}, "Se1": {"Vzz_1e21_V_per_m2": -8.65, "asymmetry": 0.39, "Vzz_axis": "at 64° to its shortest bond (to Sn)"}, "Se2": {"Vzz_1e21_V_per_m2": -8.53, "asymmetry": 0.1, "Vzz_axis": "along c"}}}, "ground_state": {"method": "r²SCAN+rVV10", "program": "dft", "energy_above_hull_meV_per_atom": 45, "magnetic_order": "none"}, "notes_on_the_results": {"notes": ["By Löwdin's projections, Se1's p orbital along the axis of Vzz holds 1.58 electrons, and the two across it 1.44 each on average; Se2's p orbital along the axis of Vzz holds 1.58 electrons, and the two across it 1.44 each on average. These counts move charge from anions to cations, so they compare only between sites with like neighbours, and to about 0.03 electron. In our tests an imbalance of under 0.2 electron followed the gradient poorly.", "At Sn1, Sn2, Te1 and Te2, a coarser mesh of k-points may change the gradient by up to a quarter, or by 0.04 × 10²¹ V/m² where it is small.", "The remaining notes are on the crystal's structure and ground state.", "The crystal's relaxation moved far from the starting structure."]}, "run_times": {"this_property": ["r²SCAN+rVV10 single point with electric field gradients, 2 runs (12 atoms): 45 s (270 k-points) and 56 s (520 k-points) on 16 vCPUs (Intel Xeon).", "r²SCAN+rVV10 single point (12 atoms, 270 k-points): 47 s on 16 vCPUs (Intel Xeon).", "Together these used 39 vCPU-minutes."]}}